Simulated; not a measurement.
{"formula": "CrW2O6", "space_group": "P3", "property": "magnetic ground state among collinear orders", "method": {"name": "r²SCAN+U (U = 1 eV on Cr and 3 eV on W)", "program": "dft", "known_error": "On oxides and halides with a U in our tests, it told rightly whether a magnet has a net moment or is an antiferromagnet in 158 of 184, missed measured ordered moments by 0.3 μB on average, and gave an order to 10 of 11 that really have none. Its competing phases and elements may have used any of our builds. Put on one zero, their energies agreed within 0.13 meV per atom in nine of ten, but about one magnetic run in fifty ended in another state."}, "notes": ["The moments are spins alone, and a site's is that within a sphere whose radius is about 0.4 of its atom's shortest bond. That holds only a third to three quarters of a 4d or 5d ion's spin.", "A label such as Cr3 counts that element's sites, in the structure's order.", "The values with spin–orbit coupling rest on a further run, with no atom moved and the spins started along c. All the others leave it out.", "The gap in r²SCAN+U may be too narrow, but a U on Mo or W can also open a gap in a crystal that is really a metal.", "The magnetic orders were compared without spin–orbit coupling, which is strong on W, and can change which is lowest.", "With a U, an order of the d orbitals can distort a crystal far more than it really does."], "caution": "Some of these results are doubtful; see the notes after them.", "structure": {"cell": {"a": 8.665, "c": 4.52}, "sites": [["Cr", "1a", 0, 0, 0], ["Cr", "1b", "1/3", "2/3", 0.0034], ["Cr", "1c", "2/3", "1/3", 0.4957], ["W", "3d", 0.0229, 0.3389, 0.495], ["W", "3d", 0.3546, 0.3304, 0.9927], ["O", "3d", 0.0911, 0.8641, 0.7638], ["O", "3d", 0.11, 0.551, 0.77], ["O", "3d", 0.2061, 0.7621, 0.2341], ["O", "3d", 0.2263, 0.0993, 0.2227], ["O", "3d", 0.4458, 0.2122, 0.7241], ["O", "3d", 0.5499, 0.4415, 0.2587]], "relaxed_in": "r²SCAN+U (U = 1 eV on Cr and 3 eV on W)", "starting_structure": "a calculated one from the Alexandria database"}, "values": {"magnetic_order": "ferromagnetic", "kind_of_order_is_decided_in_this_method": false, "net_moment_μB_per_formula_unit": 6.0, "magnetisation_T": 0.71, "site_moments_μB": {"Cr3": 2.47, "Cr2": 2.52, "Cr1": 2.5, "W1": 0.95, "W2": 0.52}, "with_spin_orbit": {"sizes_of_spin_moments_μB": {"Cr": 2.49, "W": {"from": 0.51, "to": 0.93}}, "net_spin_moment_μB_per_formula_unit": 5.93}, "without_it_on_the_same_k_points": {"sizes_of_spin_moments_μB": {"Cr": 2.5, "W": {"from": 0.52, "to": 0.95}}, "net_spin_moment_μB_per_formula_unit": 6.0}, "list_of_orders_from_another_structure_or_filling": [{"order": "spins opposed in none of the Cr–W pairs at 2.99 Å, all at 3.07 Å and none of the W–W pairs at 3.68 Å", "energy_meV_per_magnetic_atom": -1.5}, {"order": "parallel spins", "energy_meV_per_magnetic_atom": 0}, {"order": "spins opposed in 1/3 of the Cr–W pairs at 2.99 Å, all at 3.07 Å and 1/3 of the W–W pairs at 3.68 Å", "energy_meV_per_magnetic_atom": 3.2}, {"order": "spins opposed in all of the Cr–W pairs at 2.99 Å, none at 3.07 Å and half of the W–W pairs at 3.68 Å", "energy_meV_per_magnetic_atom": 12.2}, {"order": "Cr opposed to W (spins opposed in all of the Cr–W pairs at 2.99 Å, all at 3.07 Å and none of the W–W pairs at 3.68 Å)", "energy_meV_per_magnetic_atom": 12.4}]}, "ground_state": {"method": "r²SCAN+U", "program": "dft", "energy_above_hull_meV_per_atom": 40}, "notes_on_the_results": {"notes": ["By their coarse meshes of k-points, the list's energies can be several meV off.", "The runs in the list of orders had another structure, spin state or filling of the orbitals than the ground state, so their energies don't measure the coupling of its spins.", "The crystal's relaxation began in space group P321 with 27 atoms in the primitive cell, and didn't keep that symmetry.", "The magnetic order is undecided, since the lowest states are too close to rank with confidence. One of them has opposed spins and no net moment, and the values are for another.", "This is the lowest state found from 21 collinear starts. The list's distances and energies, per Cr or W atom, are from rougher runs with fewer k-points, on the structure to which parallel spins first relaxed. With the two compared states relaxed and with the full k-points, the best other state (spins opposed in half of the Cr–W pairs at 2.99 Å, all at 3.07 Å and half of W–W at 3.68 Å) lies 0.2 meV per Cr or W atom higher. The list leaves out further states, from +3.7 up.", "Parallel spins gain 20 meV per Cr or W atom by a distortion that changes the crystal's symmetry, to which an opposed order led, and the comparison allows for that.", "The electrons with a U may settle in several states, and this is the lowest that a search found in this cell. The orbitals with a U have less symmetry than the starting structure, and the atoms were free to follow."]}}